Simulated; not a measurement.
{"formula": "BaMnPtO6", "space_group": "P312", "property": "relaxed structure and formation energy", "method": {"name": "r²SCAN", "program": "our DFT code", "known_error": "On oxides and halides in our tests, it missed measured formation enthalpies by 0.07 eV per atom and volumes by 1% on average. Its competing phases and elements may have used one too. Put on one zero, their energies agreed within 0.13 meV per atom in nine of ten, but about one magnetic run in fifty ended in another state."}, "notes": ["A learned potential took the relaxation's first steps, and DFT finished it. No distortion of lower symmetry was looked for, except any that an order of spins or orbitals brings, so the crystal may be unstable against one.", "The values with spin–orbit coupling rest on a further run, with no atom moved and the spins started along c. All the others leave it out. In our tests on six compounds, our DFT code and VASP differed by 0.01 eV per atom on average in the coupling's effect on the formation energy.", "The hull is built from a list of measured and predicted phases of these elements, in the same method. Most of those were relaxed by a learned potential and then loosely by DFT, which in a few left the potential's cell as it was.", "In our tests the cohesive energies of 22 transition metals missed by 0.4 eV per atom on average, and a compound carries its elements' errors in proportion.", "Our list of phases has no other structure of this formula, so none was compared.", "Its gap is called direct or indirect in the zone of the magnetic cell, which is twice as large as the crystal's primitive cell and folds its bands.", "With spin–orbit coupling a gap in r²SCAN is usually too narrow, so it needn't be nearer the real one than the gap without.", "The magnetic orders were compared without spin–orbit coupling, which is strong on Pt, and can change which is lowest.", "r²SCAN can choose the wrong magnetic order, or give one to a crystal that really has none."], "caution": "Some of these results are doubtful; see the notes after them.", "values": {"formation_energy_eV_per_atom": -1.603, "energy_above_hull_meV_per_atom": 79, "cohesive_energy_eV_per_atom": 4.71, "band_gap_eV": 0.33, "gap_is_direct": false, "least_direct_gap_eV": 0.6, "density_g_per_cm3": 6.19, "volume_Å3_per_atom": 14.4, "magnetic_order": "antiferromagnetic", "kind_of_order_is_decided_in_this_method": true, "net_moment_μB_per_formula_unit": 0.0, "formation_energy_with_spin_orbit_eV_per_atom": -1.615, "band_gap_with_spin_orbit_eV": 0.0, "dimensions_of_bonding": 3, "is_polar": false, "nearest_neighbours_Å": {"Mn–O": 1.87, "Pt–O": 1.95, "Ba–O": 2.67}, "neighbours": {"Ba": "6 O at 2.67 Å [BaO₆ octahedron, angles 80 to 101°]", "Mn": "6 O at 1.87 Å [MnO₆ octahedron, angles 81 to 99°]", "Pt": "6 O at 1.95 Å [PtO₆ octahedron, angles 77 to 99°]", "O": "1 Mn at 1.87 Å, 1 Pt at 1.95 Å (Mn–O–Pt 101°) and 1 Ba at 2.67 Å"}, "shortest_distances_of_other_pairs_Å": {"Mn–Pt": 2.96}, "lowest_mixture_of_other_formulas": [{"formula": "BaMnO4", "space_group": "Pnma", "share_of_atoms": 0.476, "formation_energy_eV_per_atom": -2.207, "structure_is_from": "the Materials Project"}, {"formula": "Ba2Pt7O18", "space_group": "P-1", "share_of_atoms": 0.429, "formation_energy_eV_per_atom": -1.025, "structure_is_by_analogy": true}, {"formula": "MnO2", "space_group": "P4_2/mnm", "share_of_atoms": 0.095, "formation_energy_eV_per_atom": -2.008, "structure_is_from": "the Materials Project"}], "energy_above_that_mixture_meV_per_atom": 79}, "structure": {"cell": {"a": 5.119, "c": 5.71}, "sites": [["Ba", "1a", 0, 0, 0], ["Mn", "1d", "1/3", "2/3", 0.5], ["Pt", "1f", "2/3", "1/3", 0.5], ["O", "6l", 0.0113, 0.3929, 0.6867]], "relaxed_in": "r²SCAN", "before_relaxation": {"source": "a calculated one from the Alexandria database", "space_group": "P312", "cell": {"a": 5.212, "c": 5.799}, "sites": [["Ba", "1a", 0, 0, 0], ["Mn", "1d", "1/3", "2/3", 0.5], ["Pt", "1f", "2/3", "1/3", 0.5], ["O", "6l", 0.008, 0.3876, 0.6876]]}}, "notes_on_the_results": {"notes": ["Through its 6 O, Ba shares corners with 6 Mn and 6 Pt. Through its 6 O, Mn shares edges with 3 Pt, and corners with 6 Ba. Through its 6 O, Pt shares edges with 3 Mn, and corners with 6 Ba.", "The formation energy is relative to bcc Ba, antiferromagnetic δ-Mn (lower in r²SCAN than its usual form), fcc Pt and O₂ molecules.", "With spin–orbit coupling any gap is at most 0.01 eV.", "Without a U, the gap in r²SCAN of a compound with moments on an open d shell can be several times too narrow."]}, "run_times": {"relaxation_and_ground_state": ["The learned potential PET-OMat, first guess at the structure, which DFT may not use (9 atoms): 9 s on 4 vCPUs (Intel Xeon).", "Our DFT code, r²SCAN single point, 14 runs: from 7 s (9 atoms, 150 k-points, light settings) to 25 s (9 atoms, 8×8×8 k-mesh, spin-polarised) on 4 vCPUs (AMD EPYC), summing to 3.5 min.", "Our DFT code, r²SCAN single point, 8 runs (spin-polarised): from 11 s (18 atoms, 90 k-points, light settings) to 21 s (9 atoms, 900 k-points) on 16 vCPUs (AMD EPYC), summing to 2.0 min.", "Our DFT code, r²SCAN relaxation, 4 runs: from 13 s (9 atoms, 448 k-points, 6 steps) to 30 s (9 atoms, 448 k-points, spin-polarised, 7 steps) on 16 vCPUs (AMD EPYC), summing to 79 s.", "Our DFT code, r²SCAN single point with band energies, 3 runs (18 atoms, 256 k-points, spin-polarised): from 20 s (bands at 21 k-points) to 34 s (bands at 87 k-points) on 16 vCPUs (AMD EPYC), summing to 79 s.", "Our DFT code, r²SCAN single point with band energies (18 atoms, 75 k-points, bands at 10 k-points, spin-polarised): 32 s on 4 vCPUs (AMD EPYC).", "Our DFT code, r²SCAN+SOC single point with band energies (18 atoms, 75 k-points, bands at 10 k-points): 74 s on 16 vCPUs (AMD EPYC).", "Together these used 1.9 vCPU-hours."]}}